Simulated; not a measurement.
{"formula": "Na3P11", "space_group": "Pbcn", "property": "effective masses", "method": {"name": "r²SCAN without spin–orbit coupling or phonons, as the bare bands' conductivity masses, averaged over each edge's carriers at 300 K", "program": "The DFT code and BoltzTraP2 26.3.1", "known_error": "We have no test on bands as narrow as its holes', whose masses depend strongly on the functional, and whose real carriers often hop as small polarons, while in our tests the electrons' masses of 12 semiconductors were 8% off HSE06's."}, "notes": ["A carrier's mass is the harmonic mean over directions.", "The distance to the next band is the least at one k-point, among the states within 0.1 eV of the edge.", "The remaining notes are on the crystal's structure and ground state.", "The gap in r²SCAN is typically 20 to 30% too narrow, by our tests."], "structure": {"cell": {"a": 9.825, "b": 12.469, "c": 10.493}, "sites": [["Na", "4c", 0, 0.2469, 0.25], ["Na", "8d", 0.2429, 0.4955, 0.5781], ["P", "4c", 0, 0.0047, 0.25], ["P", "8d", 0.019, 0.3537, 0.507], ["P", "8d", 0.0856, 0.1111, 0.8819], ["P", "8d", 0.0882, 0.3861, 0.8156], ["P", "8d", 0.1005, 0.2003, 0.5664], ["P", "8d", 0.1924, 0.2321, 0.7598]], "relaxed_in": "r²SCAN", "starting_structure": "a measured one from the Crystallography Open Database"}, "values": {"electron_mass_mₑ": 2.0, "electron_masses_by_direction_mₑ": {"along c": 1.8, "along b": 1.9, "along a": 2.5}, "electron_density_of_states_mass_mₑ": 2.1, "effective_density_of_conduction_states_at_300_K_per_cm3": 7.8e+19, "conduction_bottom_at": "Γ", "distance_to_the_next_conduction_band_eV": 0.0, "hole_mass_mₑ": 4.6, "hole_masses_by_direction_mₑ": {"along c": 2.9, "along b": 5.8, "along a": 7.1}, "hole_density_of_states_mass_mₑ": 5.1, "effective_density_of_valence_states_at_300_K_per_cm3": 2.9e+20, "valence_top_at": "Γ", "distance_to_the_next_valence_band_eV": 0.0}, "ground_state": {"method": "r²SCAN", "program": "dft", "energy_above_hull_meV_per_atom": 0, "magnetic_order": "none"}, "run_times": {"this_property": ["r²SCAN single point with band energies, 6 runs (56 atoms, 8 k-points): from 21 s (bands at 16 k-points) to 2.8 min (bands at 320 k-points) on 16 vCPUs (AMD EPYC), summing to 9.8 min.", "BoltzTraP2, band interpolation and Boltzmann transport (56 atoms, 18 bands, 395 irreducible k-points): 8 s on 4 vCPUs (AMD EPYC).", "Together these used 2.6 vCPU-hours."]}}